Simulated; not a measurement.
{"formula": "CuZnF6", "space_group": "R-3", "property": "magnetocrystalline anisotropy and orbital moments", "method": {"name": "r²SCAN with spin–orbit coupling, by second variation with a local stand-in for r²SCAN's exchange–correlation kernel in the spins' response", "program": "dft", "known_error": "On 20 ferromagnetic metals in our tests, given their measured structures and orders, it had the measured easy direction for 15 and the anisotropy constant within a factor of two for 10, but another order can reverse its sign."}, "notes": ["These values belong to the calculated collinear order, which may well not be the real one, and another order would have others.", "The finest k-mesh has 3,456 points, with 62 empty bands and a smearing of 0.1 eV.", "The remaining notes are on the crystal's structure and ground state.", "Without a U, r²SCAN can turn an insulating oxide or halide with moments into a metal.", "r²SCAN can give a metal moments that are too large, or that the real one lacks, and can choose the wrong order."], "caution": "The crystal's structure or ground state is in some doubt; see the notes after the results.", "structure": {"cell": {"a": 4.955, "c": 13.111}, "sites": [["Cu", "3a", 0, 0, 0], ["Zn", "3b", 0, 0, 0.5], ["F", "18f", 0.0121, 0.3862, 0.7477]], "relaxed_in": "r²SCAN", "starting_structure": "a calculated one from the Alexandria database"}, "values": {"anisotropy_constant_MJ_per_m3": null}, "ground_state": {"method": "r²SCAN", "program": "dft", "energy_above_hull_meV_per_atom": 33, "magnetic_order": "ferromagnetic"}, "notes_on_the_results": {"notes": ["None of the figures below is given as a value, since it is an oxide or a halide that comes out as a metal, which is often false and then spoils the anisotropy.", "Spin–orbit coupling is added to the collinear state by second variation. In r²SCAN the spin moments within atomic spheres are Cu 0.81, Zn −0.10, F 0.04 μB. The net spin moment gives μ₀M = 0.13 T.", "The spins come out lying in the plane at right angles to c. Along c they cost 0.0251 meV per magnetic atom more, so K = −0.043 MJ/m³.", "Orbital moments within atomic spheres, in second variation, with the spins along c and then along a, and positive where parallel to the atom's spin: Cu 0.044 and 0.046; Zn 0.009 and 0.009 μB.", "The remaining notes are on the crystal's structure and ground state.", "The Cu ions lie on a symmetry axis and, by a rough count from the net moment, may have their d level partly filled, and no run started from a Jahn–Teller distortion that alternates from ion to ion. So r²SCAN could have missed a gap that needs such a distortion, or an order of the orbitals or charges."]}, "run_times": {"this_property": ["r²SCAN single point with force-theorem magnetic anisotropy, 2 runs (8 atoms, 432 k-points, spin-polarised): 21 s and 62 s (3,456-point k-mesh for the non-self-consistent bands) on 16 vCPUs (AMD EPYC).", "pymatgen, Ewald sums of magnetic dipoles: 1 s on 4 vCPUs (Intel Xeon).", "Together these used 22 vCPU-minutes."]}}